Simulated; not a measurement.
{"formula": "SrHfGe2O7", "space_group": "C2", "property": "surface energy and band edges", "of": {"face": "(0 1 0)", "terminations": ["Sr, with 2 O at 0.54 Å beneath it as cut", "Hf, with 2 O at 0.30 Å beneath it as cut"]}, "method": {"name": "r²SCAN on a slab", "program": "dft"}, "notes": ["The cut breaks 11.6 Sr–O (2.40 to 2.97 Å) and 5.8 Hf–O (2.07 Å) bonds per nm², for the two new faces together.", "The slab's two sides differ, so its energy and stress are their means, and any pair of numbers is in the order of the terminations.", "The slab is bare and stoichiometric. A learned potential (PET-OMat) chose its cut.", "The values leave out spin–orbit coupling.", "The remaining notes are on the crystal's structure and ground state.", "The gap in r²SCAN is typically 20 to 30% too narrow, by our tests."], "caution": "Some of these results are doubtful; see the notes after them.", "values": {"mean_surface_energy_J_per_m2": null, "ionisation_energy_eV": null, "electron_affinity_eV": null}, "structure": {"cell": {"a": 7.2, "b": 8.835, "c": 4.846, "beta": 100.15}, "sites": [["Sr", "2a", 0, 0, 0], ["Hf", "2a", 0, 0.5949, 0], ["Ge", "4c", 0.2165, 0.2713, 0.4275], ["O", "2b", 0, 0.1935, 0.5], ["O", "4c", 0.1224, 0.7771, 0.2628], ["O", "4c", 0.1758, 0.439, 0.235], ["O", "4c", 0.2169, 0.6284, 0.7846]], "relaxed_in": "r²SCAN", "starting_structure": "a calculated one from the Open Quantum Materials Database", "slab": {"atoms": 55, "thickness_A": 22.1, "surface_cell": {"a": 4.85, "b": 7.2, "gamma": 79.9}}}, "ground_state": {"method": "r²SCAN", "program": "dft", "energy_above_hull_meV_per_atom": 10, "magnetic_order": "none"}, "notes_on_the_results": {"notes": ["As cut, the slab has an electric field inside, from a polar cut or from charge that passes between its sides, and it wasn't relaxed. Another termination of this face needn't have one. Such a field tilts a slab's levels, and makes its energy depend on its thickness. So its figures are unreliable, and none is given as a value."], "on_the_method": {"known_error": "None applies, since it gives no value."}}, "run_times": {"this_property": ["The learned potential PET-OMat, first guess at the structure, which DFT may not use (11 atoms): 12 s on 4 vCPUs (AMD EPYC).", "The learned potential PET-OMat, screening and relaxations of candidate slabs, 5 runs (at most 128 atoms): from 2.1 min (1 face) to 17 min (12 faces) on 16 vCPUs (AMD EPYC), summing to 28 min.", "r²SCAN single point, 25 runs: from 14 s (33 atoms, 9 k-points, cell with vacuum) to 3.9 min (66 atoms, 70 k-points, cell with vacuum) on 16 vCPUs (AMD EPYC), summing to 31 min.", "r²SCAN single point, 7 runs: from 12 s (11 atoms, 90 k-points) to 33 s (22 atoms, 60 k-points) on 4 vCPUs (AMD EPYC), summing to 2.6 min.", "r²SCAN relaxation in a fixed cell, 7 runs (cell with vacuum): from 27 s (33 atoms, 9 k-points, 6 steps) to 66 s (55 atoms, 9 k-points, 8 steps) on 16 vCPUs (AMD EPYC), summing to 5.0 min.", "r²SCAN single point with band energies, 3 runs (55 atoms, cell with vacuum): from 65 s to 96 s (both of those: 20 k-points, bands at 29 k-points) on 16 vCPUs (AMD EPYC), summing to 3.8 min.", "r²SCAN single point with band energies, 2 runs (11 atoms, bands at 1 k-point): 10 s (36 k-points) and 12 s (54 k-points) on 4 vCPUs (AMD EPYC).", "HSE06 single point with band energies (11 atoms, 36 k-points, bands at 2 k-points): 12 s on 16 vCPUs (AMD EPYC).", "HSE06 single point, 3 runs (33 atoms, cell with vacuum): from 61 s (6 k-points) to 73 s (9 k-points) on 16 vCPUs (AMD EPYC), summing to 3.4 min.", "Together these used 19 vCPU-hours.", "These runs were for 8 cuts of its faces together."]}}